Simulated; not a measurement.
{"formula": "Ba2Se3", "space_group": "Cmc2_1", "property": "band gap", "method": {"name": "HSE06, without phonons or spin–orbit coupling, but for the values that name the coupling", "program": "dft", "known_error": "In our tests on 150 semiconductors to which it gave 1 to 4 eV, HSE06 missed the measured gap by 0.3 eV on average, and was up to about 1 eV too narrow in ionic ones."}, "notes": ["Coordinates of k are in the reciprocal axes of the conventional cell."], "caution": "The crystal's structure or ground state is in some doubt; see the notes after the results.", "structure": {"cell": {"a": 8.543, "b": 9.035, "c": 8.46}, "sites": [["Ba", "8b", 0.2421, 0.1344, 0], ["Se", "4a", 0, 0.098, 0.3135], ["Se", "4a", 0, 0.2827, 0.7545], ["Se", "4a", 0, 0.4439, 0.227]], "relaxed_in": "r²SCAN+rVV10", "starting_structure": "a calculated one from the Alexandria database"}, "values": {"band_gap_eV": 2.1, "gap_type": "direct", "valence_top_at": "zone-boundary point k = (0.5, 0.5, 0)", "conduction_bottom_at": "zone-boundary point k = (0.5, 0.5, 0)", "least_direct_gap_eV": 2.1, "band_gap_with_spin_orbit_eV": 2.09}, "ground_state": {"method": "r²SCAN+rVV10", "program": "dft", "energy_above_hull_meV_per_atom": 85, "band_gap_eV": 1.64, "magnetic_order": "none"}, "notes_on_the_results": {"notes": ["The gap with spin–orbit coupling is HSE06's, less the 0.01 eV that the coupling takes from the gap in r²SCAN on this structure.", "The remaining notes are on the crystal's structure and ground state.", "Another structure of this formula, one from Alexandria in space group P-1, lies 15 meV per atom below the crystal."]}, "run_times": {"this_property": ["HSE06 single point with band energies (10 atoms, 32 k-points, bands at 1 k-point): 21 s on 16 vCPUs (AMD EPYC).", "r²SCAN single point, 2 runs (10 atoms): 14 s (32 k-points) and 19 s (108 k-points) on 4 vCPUs.", "r²SCAN single point with band energies, 2 runs (10 atoms, 32 k-points): 22 s (bands at 15 k-points) and 28 s (bands at 59 k-points) on 4 vCPUs.", "r²SCAN+SOC single point with band energies (10 atoms, 32 k-points, with a search for the band edges over many further k-points): 60 s on 16 vCPUs (Intel Xeon).", "Together these used 27 vCPU-minutes.", "Of these, the runs added for a study of the band edges with spin–orbit coupling (methods run: r²SCAN, r²SCAN+SOC) used 22 vCPU-minutes.", "A calculation may also rest on runs that weren't added for it."]}}